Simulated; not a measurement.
{"title": "Selective deposition: Mo(cht)(CO)₃ [tricarbonyl(cycloheptatriene)molybdenum] on a layer of the inhibitor SiMe₂(NMe₂)₂ [bis(dimethylamino)dimethylsilane] on bare Mo(110)", "layer": {"each_molecule_binds_by": "SiMe₂(NMe₂)₂ → SiC₆H₁₇N₂* + ½ H₂", "molecules_in_the_full_cell": 3, "molecules_per_nm2": 2.0, "note": "The layer is taken as given here, whether or not it would form and last at a process's temperature."}, "notation": "A star marks what is bound to the surface, and an inhibitor's group is written as its formula in square brackets.", "series": [{"series": "Selective deposition: Mo(cht)(CO)₃ [tricarbonyl(cycloheptatriene)molybdenum] on a layer of SiMe₂(NMe₂)₂ [bis(dimethylamino)dimethylsilane] on each surface", "what_changes": "the surface"}, {"series": "Selective deposition: each precursor on a layer of SiMe₂(NMe₂)₂ [bis(dimethylamino)dimethylsilane] on bare Mo(110)", "what_changes": "the precursor"}, {"series": "Selective deposition: Mo(cht)(CO)₃ [tricarbonyl(cycloheptatriene)molybdenum] on a layer of each inhibitor on bare Mo(110)", "what_changes": "the inhibitor"}], "method": {"slab": "The slab was cut from the bulk crystal, with 4 atomic layers. The lowest 2 are held at the bulk's places. Its pattern was then repeated in a wider cell. Learned potentials proposed the layer's packing. For this record DFT relaxed all but the 44 held atoms of the slab's 166 (Mo₈₈Si₃C₁₈H₅₁N₆), in a periodic cell of 12.96 by 13.34 Å at 117° (1.54 nm²) that is 30 Å high. Those atoms and that height are the full layer's.", "dft": "Plane-wave PAW DFT, with a cutoff of 540 eV (around which the plane waves fade out), a 2×2 mesh of k-points shifted from Γ by 0.5 and 0.5 of a step, Gaussian smearing of 0.2 eV and a dipole correction. Each gas is one molecule in a box, at the same cutoff. Structures were converged on r²SCAN+rVV10's own forces, to 0.05 eV/Å, or at worst 0.1, unless a doubt says otherwise, by our optimiser, in which a learned potential only chooses the next point. Each energy is then a single point with a search for lower electronic states, magnetic ones included. The values in optB88-vdW and rev-vdW-DF2 are such single points on r²SCAN+rVV10's structures, and not those methods' own minima or saddles.", "search": "The structures were proposed by the potential PET-MAD (PET-MAD-S 1.6, learned from r²SCAN without spin), with D3(BJ) added. For binding, the whole precursor was dropped on the layer from up to 32 starts, and the lowest were briefly annealed with the layer. A reaction's own start counts as bound too, unless the potential's way in to it has a hump that would hinder it. A lower start behind such a hump is noted, or listed as a reaction if it binds by over 1.8 eV. Each search's energies count from the lowest, in DFT, of a few forms of the layer alone, among them any lower one that it had itself made. These reactions were searched, unless a note says otherwise: the sort that is fastest on the clean face and up to two others, at the roomiest places that the layer leaves, and the likeliest of a few sorts of attack on the inhibitor. For each, the precursor was lowered into the layer from up to 32 starts, held with its bonds half made, and annealed. The lowest structures were climbed to saddles, or scanned along those bonds. Where the top was low, the precursor was also drawn back out by stages, to look for a higher point on its way in. DFT then converged the best path's top and its products, but didn't follow the path between them. A saddle has a negative curvature in DFT along the reacting bonds, and may have soft unstable motions besides. Where none was reached, the top is a structure that springs held, without the springs' energy, which can lie above or below the true saddle. Where the way in has a top too, the values are for the one whose free energy at 500 K is estimated to be higher, and each rate takes whichever is higher by its own method and temperature. A second learned potential also annealed some of the best structures, and its structure is used where DFT found that clearly lower. A lower pose or path, or another reaction altogether, may exist.", "states": "All of these are r²SCAN+rVV10's, unless a key names another method. An atom's number is its place in the cell, and a bonded neighbour is any atom within about 1.3 times the sum of the covalent radii, which at a saddle can be a mere contact. Energies count from the surface before the step, with any arriving gas far away. The dipole is the whole cell's, and is positive where its positive end is on top. The room above a site is the mean distance to the inhibitors' nearest heavy atom from points 1.5, 3 and 4.5 Å above it, each counted up to 6 Å. Positions are those of the precursor and the atoms that hold it, with the vacuum along +z.", "rates": "Rates are by transition-state theory, from each named method's energies on r²SCAN+rVV10's structures, with a value for each temperature. The spread is the range of the methods' logarithms. rev-vdW-DF2 and optB88-vdW are close kin, so their agreement shows little. Gases are ideal, with their translation, rigid rotation, symmetry number and spin. Estimated vibrations come from a rule of ours, which turns a gas's rigid motions into soft vibrations and is fitted to calculated ones, so their prefactors are only typical ones. On 919 calculated states, most of them outside that fit, it misses the free energy's thermal part by 12% on average (about 13-fold in a rate at 280 °C), and by far more with bulky ligands, so it's shifted to match a like calculated state where there is one. For a bulky precursor that is bonded or reacting on an insulator's layer, that shift instead comes from fits of ours to how tightly its structure is held, made on about 4,000 calculated states. With each face left out in turn, they miss those states' thermal part by 5% on average (about threefold in a rate at 250 °C). They're less sure in the most crowded states, and at a top that is no saddle. On a conductor's layer the same fits are used, and are less sure, since they were made on insulators. They're corrected there by half of their mean miss on the clean face, for that precursor or else for others. Every site is taken to cover 0.2 nm², to match the calculated one, to ignore its neighbours and to trap each molecule that strikes it while it's empty. Desorption follows from that by detailed balance. “At once” marks a constant over kT/h, about 10¹³ s⁻¹, where this theory fails and no spread is given. A reaction's rate is how fast an unreacted site is converted for good, if that were its only reaction. A product can fall back until its by-product leaves, or until a further step uses it up, which is assumed to take a second. Only the time that a site spends unreacted is counted, unless a reaction's note says otherwise, so a rate can exceed that step's. The rate includes the wait for a molecule, so it can't exceed the collisions, and methods that all reach that limit may still differ on the barrier. Tunnelling, other conformers and a weakly bound molecule's free gliding are left out, so the spread isn't the whole error. These are single steps on an ideal face, and not rates of growth."}, "known_errors": ["This method's transition states missed our check against measurements: r²SCAN+rVV10 put 18 of 19, mostly of small molecules on silicon and metals, lower against the gas than experiments do, and was off by 0.38 eV on average (76% of their mean size, or 3.7 decades in a rate at 250 °C), and rev-vdW-DF2 by 0.30 eV (59%). A second check judged r²SCAN+rVV10's mean errors by pass marks that we fixed beforehand. Its measurements are mostly of small molecules, and its desorptions mostly of weakly bound ones, near 200 K. The 55 free-energy barriers to desorption from metals were 22% off, mostly too high, which passes, but is no better than guessing one value for all (rev-vdW-DF2 was 30% off, mostly too low, and misses). Without Au and Ag r²SCAN+rVV10's error is 32%, which would miss. The 31 on bare oxides and graphite were 18% off, which passes (rev-vdW-DF2 was 29% off, and misses). The 20 prefactors of desorption were 1.5 decades off, mostly too high, which only just passes, but is no better than guessing one value for all. The 16 free-energy barriers to a first reaction on metals were 26% off, mostly too low, which misses (rev-vdW-DF2 was 26% off, mostly too low, and misses). The 14 free-energy barriers to a layer's decomposition on metals were 51% off, mostly too high, which misses, and is no better than guessing one value for all (rev-vdW-DF2 was 50% off, and misses). The worst was four times too high, in a perfect layer that left its fragments no free site, and 3 more layers gave no value. The 10 chances that a precursor reacts at a collision were 4.2 decades off, too high in 8, which misses, and is no better than guessing one value for all (rev-vdW-DF2 was 4.0 decades off, too high in 8, and misses). About half of those references are our estimates from the dose that saturates a face, whereas the calculation is for its best site. The 12 chances that H₂ or CH₄ reacts at a collision with a metal were 1.6 decades off, too high in 12, which passes (rev-vdW-DF2 was 1.0 decades off, too high in 10, and passes). The 43 full layers' densities were 27% off, which misses. On metals the outcome was right for 42 of 43 molecules that react on heating, and 18 of 27 that leave whole, which misses. Another 5 of its slowest cases hadn't ended. No rate was checked for a precursor of Mo, Ru or Hf, on a native oxide, or for any precursor on a layer.", "The layer is one packing in a small periodic cell, on an ideal slab, and a missing molecule repeats in every cell. A real layer has a range of gaps, and boundaries and dirt, and can spread aside to make room. A co-reactant can also change it, as by hydrolysing a silane's remaining ligands. So these numbers don't say whether a real film grows. No barrier in a layer has been checked against a measurement.", "Forty cases on layers were searched again, from another seed and with twice the effort. In r²SCAN+rVV10, 76 bound states moved by 0.06 eV on average (5% of the binding), and three were lower by 0.2 to 0.9 eV. 126 reactions' tops moved by 0.15 eV (13% of their mean distance from the gas's level): 12 were lower by 0.2 to 1.3 eV, and 14 higher by 0.2 to 1.0. So the fastest rate at 250 °C moved over a hundredfold on 17 of 75 faces. Both searches share their potentials and their rules for sites, and can miss the same path.", "Outside the rates, energies are electronic ones, extrapolated to no smearing, with no zero-point, thermal or entropy terms and no spin–orbit coupling. They hold for this slab and coverage, and the slab's size wasn't varied for this case.", "These are calculated steps on ideal slabs, and no forecast of whether or where a film grows, even where the methods agree. A rule that we built on such steps called 22 of 50 published cases of selective deposition rightly (44%), where always saying “no selectivity” gets 25."], "on_the_full_layer": {"the_layer_alone": {"room_above_the_roomiest_site_Å": 2.1, "work_function_eV": 2.4, "dipole_e_Å": 2.09}, "binding": {"value": {"quantity": "adsorption energy of the whole precursor, which is negative where it binds", "eV": {"r²SCAN+rVV10": -0.72, "optB88-vdW": -0.84, "rev-vdW-DF2": -0.59}, "agreement": "The slab's 3 methods with dispersion agree on the sign, and span 0.25 eV, or 35% of r²SCAN+rVV10's value."}, "held_by": "no bond or hydrogen bond, going by distances", "shortest_distances_Å": {"its O to an inhibitor's H": 2.41}, "height_of_its_Mo_above_the_undisturbed_layer's_highest_heavy_atom_Å": 2.0, "bader_charge_of_the_bound_molecule_e": -0.38, "notes_on_the_results": {"doubts": ["The whole precursor binds more strongly once it has entered between the inhibitors, which is listed as a reaction."]}}, "reactions": [{"sort": "scission of its Mo–CO bond", "equation": "Mo(cht)(CO)₃ → Mo(cht)(CO)₂* + CO*"}, {"sort": "an attack at a lone pair of the inhibitor's N", "equation": "[C₆H₁₇N₂Si]* + Mo(cht)(CO)₃ → [C₆H₁₇N₂Si]Mo(cht)(CO)₂* + CO", "outcome": "DFT converged a saddle. On the way in between the inhibitors, the potential found no hump that lay above both its own top of the reaction and a level 1.1 eV under the gas.", "doubts": ["Some of these results are doubtful; see the notes after them."], "values": [{"quantity": "energy of the saddle, from the layer and the gas apart", "eV": {"r²SCAN+rVV10": 1.1, "optB88-vdW": 0.95, "rev-vdW-DF2": 1.23}, "agreement": "The slab's 3 methods with dispersion agree on the sign, and span 0.28 eV, or 25% of r²SCAN+rVV10's value."}, {"quantity": "barrier, from the bound precursor to the saddle", "eV": {"r²SCAN+rVV10": 1.83, "optB88-vdW": 1.79, "rev-vdW-DF2": 1.82}, "agreement": "The slab's 3 methods with dispersion span 0.04 eV, or 2% of r²SCAN+rVV10's value."}, {"quantity": "reaction energy with all the products on the surface, from the layer and the gas apart", "eV": {"r²SCAN+rVV10": 0.76, "optB88-vdW": 0.6, "rev-vdW-DF2": 0.89}, "agreement": "The slab's 3 methods with dispersion agree on the sign, and span 0.29 eV, or 38% of r²SCAN+rVV10's value."}, {"quantity": "reaction energy with its last product in the gas, from the layer and the gas apart", "eV": {"r²SCAN+rVV10": 0.91, "optB88-vdW": 0.8, "rev-vdW-DF2": 1.02}, "agreement": "The slab's 3 methods with dispersion agree on the sign, and span 0.22 eV, or 24% of r²SCAN+rVV10's value."}], "states": [{"state": "the reaction's top", "energy_eV": 1.1, "lengths_Å": {"Mo167–N159": 2.59, "Mo167–C183": 2.57}, "height_of_its_Mo_above_the_undisturbed_layer's_highest_heavy_atom_Å": 1.6, "bonded_neighbours_Å": {"N159": "C160 1.47, C158 1.48, Si141 1.82, Mo167 2.59", "Mo167": "8 C at 1.90 to 2.61, N159 2.59", "C183": "O184 1.14, Mo167 2.57"}, "bader_charges_e": {"N159": -1.43, "Mo167": 1.41, "C183": 1.02}, "work_function_eV": 2.76, "dipole_e_Å": 1.78}, {"state": "the products on the surface", "energy_eV": 0.76, "lengths_Å": {"Mo167–N159": 2.43, "Mo167–C183": 4.31}, "height_of_its_Mo_above_the_undisturbed_layer's_highest_heavy_atom_Å": 1.6, "bonded_neighbours_Å": {"N159": "C160 1.48, C158 1.49, Si141 1.83, Mo167 2.43", "Mo167": "8 C at 1.91 to 2.59, N159 2.43", "C183": "O184 1.13"}, "bader_charges_e": {"N159": -1.43, "Mo167": 1.36, "C183": 1.2}, "work_function_eV": 2.82, "dipole_e_Å": 1.73}, {"state": "the surface without what leaves", "energy_eV": 0.91, "lengths_Å": {"Mo167–N159": 2.43}, "height_of_its_Mo_above_the_undisturbed_layer's_highest_heavy_atom_Å": 1.6, "bonded_neighbours_Å": {"N159": "C160 1.48, C158 1.48, Si141 1.83, Mo167 2.43", "Mo167": "8 C at 1.91 to 2.59, N159 2.43"}, "bader_charges_e": {"N159": -1.43, "Mo167": 1.36}, "work_function_eV": 2.83, "dipole_e_Å": 1.72}], "notes_on_the_results": {"doubts": ["Its saddle wasn't followed down to the reactants and the products."]}}, {"sort": "the whole precursor's entry between the inhibitors, to bind there", "equation": "Mo(cht)(CO)₃ → Mo(cht)(CO)₃*, between the inhibitors"}], "rates": {"celsius": [150, 250, 350], "gas_pressure_Pa": 10, "log10_collisions_with_a_site_per_second": [4.2, 4.1, 4.1], "the_whole_molecule": {"vibrations": "estimated", "entropy_of_adsorption_J_per_mol_K_at_250_C_and_1_bar": -192, "desorption": {"log10_prefactor_per_second_at_250_C": 17.9, "arrhenius_activation_energy_eV_at_250_C": {"r²SCAN+rVV10": 0.61, "optB88-vdW": 0.73}, "log10_rate_constant_per_second": {"r²SCAN+rVV10": [10.7, 12.1, 13.0], "rev-vdW-DF2": [12.2, "at once", "at once"], "optB88-vdW": [9.2, 10.9, 12.0], "spread": [3.0, null, null]}}, "log10_share_of_sites_taken_if_it_did_not_react": {"r²SCAN+rVV10": [-6.5, -7.9, -8.9], "rev-vdW-DF2": [-8.0, -9.2, -9.9], "optB88-vdW": [-5.0, -6.8, -7.9], "spread": [3.0, 2.4, 2.0]}}, "reactions": [{"equation": "Mo(cht)(CO)₃ → Mo(cht)(CO)₂* + CO*"}, {"equation": "[C₆H₁₇N₂Si]* + Mo(cht)(CO)₃ → [C₆H₁₇N₂Si]Mo(cht)(CO)₂* + CO, where the inhibitor's group is in square brackets", "vibrations": "estimated", "over_its_transition_state_from_the_bound_molecule": {"log10_prefactor_per_second_at_250_C": 12.0, "log10_rate_constant_per_second": {"r²SCAN+rVV10": [-8.3, -4.4, -1.8], "rev-vdW-DF2": [-8.3, -4.4, -1.8], "optB88-vdW": [-7.9, -4.1, -1.5], "spread": [0.4, 0.3, 0.3]}}, "log10_rate_per_site_per_second_if_it_were_the_only_reaction": {"r²SCAN+rVV10": [-14.8, -12.4, -10.7], "rev-vdW-DF2": [-16.3, -13.6, -11.7], "optB88-vdW": [-13.0, -10.9, -9.5], "spread": [3.3, 2.7, 2.2]}}, {"equation": "Mo(cht)(CO)₃ → Mo(cht)(CO)₃*, between the inhibitors"}]}}, "on_the_layer_with_one_molecule_missing": {"the_layer_alone": {"room_above_the_roomiest_site_Å": 4.3, "work_function_eV": 2.73, "dipole_e_Å": 1.81}, "binding": {"doubts": ["Some of these results are doubtful; see the notes after them."], "value": {"quantity": "adsorption energy of the whole precursor, which is negative where it binds", "eV": {"r²SCAN+rVV10": -5.84, "optB88-vdW": -5.15, "rev-vdW-DF2": -5.26}, "agreement": "The slab's 3 methods with dispersion agree on the sign, and span 0.69 eV, or 12% of r²SCAN+rVV10's value."}, "held_by": "bonding of its C to the face's Mo, bonding of its Mo to the face's Mo and bonding of its O to the face's Mo", "shortest_distances_Å": {"its C to the face's Mo": 2.16, "its Mo to the face's Mo": 2.81}, "height_of_its_Mo_above_the_undisturbed_layer's_highest_heavy_atom_Å": -2.3, "bader_charge_of_the_bound_molecule_e": -3.57, "notes_on_the_results": {"doubts": ["It counts as whole here, but has taken so much charge from the surface that it has all but reacted."]}}, "reactions": [{"sort": "scission of its Mo–CO bond", "equation": "Mo(cht)(CO)₃ → Mo(cht)(CO)₂* + CO*", "outcome": "Its products didn't keep their bonds as DFT relaxed them."}], "not_searched": ["No further reaction was searched, since in the learned potential the precursor reacts freely with the face itself."], "note_on_the_rates": "The bound precursor hardly leaves at these temperatures, so its metal is taken up however slowly it then reacts.", "rates": {"celsius": [150, 250, 350], "gas_pressure_Pa": 10, "log10_collisions_with_a_site_per_second": [4.2, 4.1, 4.1], "the_whole_molecule": {"vibrations": "estimated", "entropy_of_adsorption_J_per_mol_K_at_250_C_and_1_bar": -246, "desorption": {"log10_prefactor_per_second_at_250_C": 20.8, "arrhenius_activation_energy_eV_at_250_C": {"r²SCAN+rVV10": 5.82, "rev-vdW-DF2": 5.24, "optB88-vdW": 5.13}, "log10_rate_constant_per_second": {"r²SCAN+rVV10": [-48.5, -35.3, -26.3], "rev-vdW-DF2": [-41.6, -29.7, -21.6], "optB88-vdW": [-40.3, -28.6, -20.7], "spread": [8.2, 6.7, 5.6]}}, "log10_share_of_sites_taken_if_it_did_not_react": {"r²SCAN+rVV10": [0.0, 0.0, 0.0], "rev-vdW-DF2": [0.0, 0.0, 0.0], "optB88-vdW": [0.0, 0.0, 0.0], "spread": [0.0, 0.0, 0.0]}}}, "notes_on_the_results": {"doubts": ["No reaction with lasting products was found, which doesn't show that there is none."]}}, "run_times": ["annealing of the layer with the learned potential PET-MAD and D3(BJ), 2 runs (140 to 166 atoms): 436 to 568 s each on 16 vCPUs (AMD EPYC).", "search for the precursor's poses on the layer with the learned potential PET-MAD and D3(BJ), 2 runs (162 to 188 atoms): 791 to 839 s each on 16 vCPUs (AMD EPYC, Intel Xeon).", "search for the precursor's reaction in the layer with the learned potential PET-MAD and D3(BJ), 3 runs (162 to 188 atoms): 2,017 to 4,360 s each on 16 vCPUs (AMD EPYC).", "r²SCAN+rVV10 relaxation of a molecule in the DFT code, with the learned potential PET-MAD choosing the steps (22 atoms): 38 s on 16 vCPUs (AMD EPYC).", "r²SCAN+rVV10 single point of a molecule in the DFT code, with a search for lower electronic states (22 atoms): 77 s on 16 vCPUs (AMD EPYC).", "r²SCAN+rVV10 relaxation, with the learned potential PET-MAD choosing the steps, 13 runs (140 to 188 atoms): 90 to 1,809 s each on 16 vCPUs (AMD EPYC, Intel Xeon).", "anneals by molecular dynamics, and relaxations with a learned potential, and not DFT, 5 runs (162 to 188 atoms): 128 to 173 s each on one shared H100.", "r²SCAN+rVV10 single point, with a search for lower electronic states, 14 runs (140 to 188 atoms): 1,279 to 3,311 s each on 16 vCPUs (AMD EPYC, Intel Xeon).", "r²SCAN+rVV10 held relaxation, with the learned potential PET-MAD choosing the steps (188 atoms): 1,258 s on 16 vCPUs (AMD EPYC).", "r²SCAN+rVV10 search for a saddle in the DFT code, with the learned potential PET-MAD choosing the steps, 6 runs (162 to 188 atoms): 823 to 6,945 s each on 16 vCPUs (AMD EPYC, Intel Xeon).", "r²SCAN+rVV10 relaxation of a molecule in the DFT code, with the learned potential PET-MAD choosing the steps (2 atoms): 14 s on 8 vCPUs (AMD EPYC).", "r²SCAN+rVV10 single point of a molecule in the DFT code, with a search for lower electronic states (2 atoms): 18 s on 8 vCPUs (AMD EPYC).", "rev-vdW-DF2 single point, with a search for lower electronic states, 11 runs (140 to 188 atoms): 483 to 2,359 s each on 16 vCPUs (AMD EPYC, Intel Xeon).", "optB88-vdW single point, with a search for lower electronic states, 11 runs (140 to 188 atoms): 619 to 2,173 s each on 16 vCPUs (AMD EPYC, Intel Xeon).", "rev-vdW-DF2 single point of a molecule in the DFT code, with a search for lower electronic states (22 atoms): 23 s on 16 vCPUs (AMD EPYC).", "optB88-vdW single point of a molecule in the DFT code, with a search for lower electronic states (22 atoms): 21 s on 16 vCPUs (AMD EPYC).", "rev-vdW-DF2 single point, with a search for lower electronic states, 2 runs (188 atoms): 323 to 329 s each on 32 vCPUs (AMD EPYC).", "optB88-vdW single point, with a search for lower electronic states, 2 runs (188 atoms): 513 to 572 s each on 32 vCPUs (AMD EPYC, Intel Xeon).", "rev-vdW-DF2 single point of a molecule in the DFT code, with a search for lower electronic states (2 atoms): 12 s on 8 vCPUs (AMD EPYC).", "optB88-vdW single point of a molecule in the DFT code, with a search for lower electronic states (2 atoms): 10 s on 8 vCPUs (AMD EPYC)."]}